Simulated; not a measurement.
{"formula": "GaSb", "space_group": "F-43m", "property": "the elastic constants, and the bulk, shear and Young's moduli", "method": {"name": "small strains, starting from the crystal as relaxed in r²SCAN", "program": "VASP 6.6.1", "run_in": "r²SCAN", "as_run": ["VASP strained the relaxed crystal, in r²SCAN."], "in_general": "The cell is strained slightly along each independent direction, its atoms are relaxed, and the elastic constants are read from the stresses, in the ground state's own method and magnetic order. The moduli are Hill's means for a dense polycrystal at 0 K. They say how a perfect crystal gives at first, and nothing of when it yields or breaks. Our DFT code, VASP or ABINIT gives the forces and stresses, and our own scripts fit the constants to them. Outside our DFT code they also relax the atoms, and they correct VASP's stress for its cutoff."}, "notes": ["VASP strained the relaxed crystal, in r²SCAN."], "structure": {"cell": {"a": 6.133}, "sites": [["Ga", "4a", 0, 0, 0], ["Sb", "4c", 0.25, 0.25, 0.25]], "relaxed_in": "r²SCAN", "starting_structure": "a calculated one from the Materials Project"}, "values": {"bulk_modulus_in_GPa": 53, "shear_modulus_in_GPa": 35, "Young's_modulus_in_GPa": 85}, "notes_on_the_results": {"notes": ["Elastic constants in GPa (atoms relaxed under strains of about 1%): C₁₁ = 85.9, C₁₂ = 36.8, C₄₄ = 43.6.", "A polycrystal, by Hill's mean: bulk modulus 53.2 GPa, shear modulus 34.6 GPa, Young's modulus 85.4 GPa, Poisson's ratio 0.23."]}, "run_times": {"this_calculation": ["The learned potential PET-OMat, finite-difference Hessian to precondition DFT's relaxation, 2 runs (2 atoms): 7 s each on 4 vCPUs (AMD EPYC).", "VASP, r²SCAN relaxation in a fixed cell for the elastic constants, 2 runs (2 atoms, 19×19×19 k-mesh, 2 steps): 6.6 to 9.3 min each on 16 vCPUs (AMD EPYC).", "Together these used 4.3 vCPU-hours."]}}